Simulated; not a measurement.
{"formula": "LiFePO4", "space_group": "Pnma", "property": "relaxed structure and ground state", "method": {"name": "PBE0", "program": "dft", "in_general": "The crystal is relaxed with density functional theory in a plane-wave PAW code, using PBE0, a hybrid functional with a quarter of exact exchange, with spin. DFT starts from a learned potential's guess (PET-MAD or PET-OMat) where that lies near the starting structure, and from the starting structure too where the guess goes far. A few collinear magnetic orders are tried wherever a moment survives, and the relaxation keeps the starting symmetry unless such an order lowers it. All this is at 0 K, for perfectly ordered crystals, without zero-point energy, spin–orbit coupling, a Hubbard U or long-range dispersion forces. Here r²SCAN relaxes each crystal first and searches its magnetic orders. PBE0 then relaxes it again on a coarser k-mesh, and its energy is corrected to the usual mesh by the change that r²SCAN shows between the two. In HSE06, where we tested it, that leaves an error of about 2 meV per atom in an insulator, and up to 20 in a metal. Where both functionals give a crystal no moments and a gap of over 0.15 eV, and r²SCAN shows that the coarser mesh displaces its structure, that is corrected in the same way."}, "structure": {"cell": {"a": 10.338, "b": 6.002, "c": 4.688}, "sites": [["Li", "4a", 0, 0, 0], ["Fe", "4c", 0.2178, 0.25, 0.4745], ["P", "4c", 0.4052, 0.25, 0.9189], ["O", "4c", 0.0425, 0.25, 0.7075], ["O", "4c", 0.404, 0.25, 0.2432], ["O", "8d", 0.1658, 0.5463, 0.2869]], "relaxed_in": "PBE0", "starting_structure": "a measured one from the Crystallography Open Database", "before_relaxation": {"space_group": "Pnma", "cell": {"a": 10.336, "b": 6.006, "c": 4.693}, "sites": [["Li", "4a", 0, 0, 0], ["Fe", "4c", 0.2178, 0.25, 0.4749], ["P", "4c", 0.4051, 0.25, 0.9184], ["O", "4c", 0.0426, 0.25, 0.7055], ["O", "4c", 0.4029, 0.25, 0.2431], ["O", "8d", 0.1657, 0.5468, 0.285]]}}, "values": {"volume_Å3_per_atom": 10.39, "density_g_per_cm3": 3.6, "formation_energy_eV_per_atom": -2.28, "band_gap_eV": 4.95, "least_direct_gap_eV": 4.98, "magnetic_order": "antiferromagnetic", "net_spin_moment_μB_per_formula_unit": 0.0, "largest_atomic_spin_moment_μB": 3.46}, "measured": ["Measured at 293 K: a = 10.336 Å, b = 6.006 Å and c = 4.693 Å (Janssen et al., Chemistry of Materials, 2013; COD 4001845). The relaxed volume is 0.1% smaller. In the measured cell, the relaxed fractional coordinates put every atom within 0.02 Å of its measured place."], "notes_on_the_results": {"notes": ["Relaxed LiFePO₄: space group Pnma, 28 atoms in the primitive cell, 10.39 Å³ per atom, 3.60 g/cm³", "Neighbours: Li has 6 O (2 at 2.08, 2 at 2.16 and 2 at 2.20 Å) [LiO₆ octahedron, angles 71 to 109°]. Fe has 6 O at 2.06 to 2.26 Å [FeO₆ octahedron, angles 66 to 120°]. P has 4 O (1 at 1.52, 1 at 1.54 and 2 at 1.55 Å). O1 has 1 P at 1.54 Å, 2 Li at 2.08 Å and 1 Fe at 2.12 Å. O2 has 1 P at 1.52 Å, 2 Li at 2.16 Å and 1 Fe at 2.21 Å. O3 has 1 P at 1.55 Å, 2 Fe at 2.06 and 2.26 Å and 1 Li at 2.20 Å. The shortest Li–Li distance is 3.00 Å, Li–Fe 3.28 Å and Fe–Fe 3.87 Å.", "Formation energy: −2.280 eV per atom, from bcc Li (space group Im-3m), ferromagnetic bcc Fe (space group Im-3m), black P (space group Cmce; measured enthalpies start from red P or else from white P, which lies higher) and O₂ molecules.", "Magnetism: antiferromagnetic, with no net moment. Spins are opposed in all of the Fe–Fe pairs at 3.87 Å and in none at 4.69 Å. The spins form alternating (010) layers, 3.0 Å apart. The moments within atomic spheres, whose radii are about 0.4 of each atom's shortest bond and so grow with it, are Fe ±3.46 μB. r²SCAN searched the magnetic orders from 14 collinear starts, and its best with opposed spins was then relaxed in PBE0, as were parallel spins. In PBE0 it lies 13.2 meV per Fe below them. In r²SCAN itself, the best order with opposed spins lies 20 meV per Fe below parallel spins.", "r²SCAN had relaxed the crystal to 10.29 Å³ per atom.", "Band gap (PBE0): 4.95 eV, indirect, from the zone-boundary point k = (0, 0.5, 0.5) to Γ. The least direct gap is 4.98 eV, at Γ. On this structure r²SCAN's gap is 1.34 eV, from the zone-boundary point k = (0, 0.5, 0.5) to a point near k = (0, 0, 0.25), and its least direct gap is 1.36 eV. Here k is in the reciprocal axes of the conventional cell."]}, "run_times": {"this_calculation": ["The learned potential PET-OMat, first guess at the structure, which DFT may not use (28 atoms): 9 s on 4 vCPUs (Intel Xeon).", "r²SCAN single point, 13 runs (28 atoms): from 8 s (24 k-points, light settings) to 77 s (16 k-points, spin-polarised) on 4 vCPUs, summing to 7.7 min.", "r²SCAN single point, 12 runs (spin-polarised): from 12 s to 55 s (both of those: 56 atoms, 12 k-points, light settings) on 16 vCPUs, summing to 5.0 min.", "r²SCAN relaxation (28 atoms, 36 k-points, spin-polarised, 8 steps): 49 s on 16 vCPUs (AMD EPYC).", "PBE0 single point, 4 runs (28 atoms, 16 k-points, spin-polarised): 1.8 to 4.6 min each on 16 vCPUs, summing to 13 min.", "PBEsol+U single point, 4 runs (28 atoms, 12 k-points, spin-polarised): 13 to 76 s each on 4 vCPUs, summing to 2.7 min.", "PBEsol+U search for the lowest filling of the orbitals, 2 runs (28 atoms, 12 k-points, spin-polarised, light settings): 46 to 84 s each on 4 vCPUs.", "PBE0 relaxation, 2 runs (28 atoms, 16 k-points, spin-polarised, 5 steps): 16 to 18 min each on 16 vCPUs (Intel Xeon).", "r²SCAN single point with band energies, 2 runs (28 atoms, 120 k-points, spin-polarised): 42 s (bands at 20 k-points) and 2.2 min (bands at 73 k-points) on 16 vCPUs.", "PBE0 single point with band energies (28 atoms, 30 k-points, bands at 4 k-points, spin-polarised): 4.9 min on 16 vCPUs (AMD EPYC).", "Together these used 17 vCPU-hours."]}}